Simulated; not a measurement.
{"material": "amorphous SiO₂/largely crystalline HfO₂ with an oxide layer of 75% La and 25% Dy", "family": "dipole layers between amorphous silica and largely crystalline hafnia", "design": {"dopant": "La", "codopant": "Dy", "share": 25}, "added_cations_1e14_per_cm2": {"Dy": 1.81, "La": 5.44}, "method": "Learned potentials made this structure. NEP89 quenched the two films, and PET-MAD relaxed them, and then, with every mass set to 25 u, melted the middle of the stack at 5000 K, held it at 3200 K for 4.5 ps, cooled it to 1400 K in 9 ps and then to 100 K, and relaxed it. r²SCAN in our DFT code at 500 eV (PAW, Γ point, dipole correction) then relaxed it for up to 12 steps, towards 0.12 eV/Å. Atoms tagged 0 stayed where the potentials put them, and those tagged 2 moved as one body. The undoped stacks' and crystalline oxides' values were calculated beforehand in our DFT code, with the same PAW files. A threshold shift is the vacuum step of a blank, which is the same stack with a layer of HfO₂, less this stack's. The learned potential is poor for open 4f shells, so it melted Y in place of Dy, and only the DFT relaxation tells the two apart. There Dy is trivalent, with its 4f electrons held in the core, so their levels are left out of the gap.", "check_against_measurements": "This method missed its check: for six elements, differences between mean shifts were 0.32 V off, where 0.25 was allowed and predicting no change gives 0.44. That supports a large change's direction, and not its size. The other quantities are unchecked. Measured with Dy alone, in other stacks: about −0.25 V from a 1 nm cap, of which an unknown share reached the interface (Van Elshocht et al., Journal of Vacuum Science and Technology B 27, 209, 2009).", "limits": "There is no silicon channel, gate metal or fixed charge, and the layer was put at the interface by hand. The potentials have no explicit long-range electrostatics. PET-MAD's energies favour large dipoles more than r²SCAN's do, so it probably exaggerates differences between layers. The slab's free faces can set its gap. The melt's height is fixed by an assumed volume for each oxide, which the added thickness mostly repeats.", "note": "This is one small glass. Its step scatters from glass to glass by 0.6 to 1.2 V, depending on the layer, so only the mean of many is a prediction. A state's shares are as our DFT code divides it among the atoms, and another division would give other shares.", "caution": "Some of these results are doubtful; see the notes after them.", "zero_of_the_shifts": "The blank only adds HfO₂ to HfO₂, which should shift nothing, yet its vacuum step lies 0.26 ± 0.05 V from that of the stack with no layer, for an unknown cause. So the zero of these shifts is unsure by about that much, and those from the blank were mostly more negative than the measured ones.", "threshold_shift_of_all_cells_V": {"mean": -0.62, "standard_error": 0.06, "cells": 127, "mean_from_the_stack_with_no_layer": -0.359}, "r2SCAN": {"vacuum_step_hafnia_less_silica_eV": -0.29, "slab_gap_eV": 4.061, "highest_filled_state_shares": {"O": 0.94, "Si": 0.01, "Hf": 0.03, "La": 0.02, "Dy": 0.0}, "lowest_empty_state_shares": {"O": 0.58, "Si": 0.08, "Hf": 0.05, "La": 0.26, "Dy": 0.02}, "threshold_shift_V": -0.444, "largest_force_left_eV_per_angstrom": 0.118, "dopants": {"Dy": {"effective_coordination_number": 5.01, "oxygen_bond_angstrom": 2.199, "share_of_its_oxygens_on_Si": 0.36, "share_of_its_oxygens_on_Hf": 0.73}, "La": {"effective_coordination_number": 5.06, "oxygen_bond_angstrom": 2.413, "share_of_its_oxygens_on_Si": 0.43, "share_of_its_oxygens_on_Hf": 0.52}}, "Si_O_Si_bridges": 43, "oxygens_on_one_Si": 10, "O_O_bonds": 0}, "structure_from_the_learned_potentials": {"cell_angstrom": [10.5, 10.5, 30.0], "elements": "O O Si O O O O O O O Si O O O Si Si O O Si Si O O Si Si O O Si O Si Si O Si Si Si Si Si O Si Si O Si O Si O O O O O Si O O O O O O Si O O O O O O O Si O O Si O O O O O O Hf Hf Hf O O O Hf O O O O O Hf O O O Hf Hf Hf O O O Hf O O O O O Hf O O O O O O O Hf O O O O Hf O Hf O O Hf Hf O O O Hf O O O O O Hf O Hf Hf Hf Hf O Hf O O O Hf O Hf O La Dy La O O O O O O O O O Dy O La La O La La", "tags": "10100010110100101111011010000011100011111111101011110000100000100001011122112221211122111112122221211212212122121111121221112222222111121112222111111111111111111111", "positions_angstrom": [[8.462, 8.857, 10.365], [10.096, 2.97, 6.413], [1.46, 9.891, 11.733], [10.276, 7.886, 8.537], [8.275, 9.634, 7.893], [0.673, 5.413, 7.655], [8.49, 5.38, 10.483], [6.567, 9.819, 5.748], [1.149, 6.248, 10.107], [7.447, 0.612, 11.494], [7.968, 6.648, 6.762], [6.805, 6.089, 13.492], [10.433, 0.871, 7.958], [6.603, 4.826, 8.754], [9.865, 8.498, 13.414], [10.237, 1.318, 6.403], [7.123, 6.056, 18.723], [2.392, 3.436, 14.465], [7.834, 1.98, 12.335], [1.568, 4.941, 10.954], [8.426, 7.992, 5.906], [3.569, 1.998, 11.483], [8.176, 6.144, 14.46], [3.906, 7.888, 8.312], [4.644, 6.894, 12.194], [9.047, 0.356, 5.779], [1.273, 0.52, 8.789], [5.052, 3.951, 6.933], [8.095, 9.594, 6.28], [8.754, 8.41, 8.845], [6.013, 4.74, 11.361], [5.22, 7.846, 11.001], [3.146, 2.584, 10.066], [2.573, 0.771, 6.249], [4.541, 2.48, 7.384], [5.128, 10.182, 6.414], [2.932, 9.533, 12.359], [2.913, 4.868, 13.878], [7.671, 9.524, 11.601], [0.415, 8.672, 12.18], [6.892, 5.477, 10.2], [6.048, 9.107, 11.658], [5.535, 5.562, 12.678], [2.722, 4.168, 10.157], [2.033, 5.074, 12.495], [2.347, 10.496, 7.685], [2.709, 6.133, 14.793], [4.578, 6.407, 8.164], [9.274, 3.963, 10.368], [0.195, 4.005, 11.211], [6.409, 7.01, 10.319], [9.091, 1.9, 13.33], [7.896, 7.128, 8.331], [5.435, 1.147, 7.095], [3.135, 2.264, 6.587], [9.962, 4.317, 7.376], [8.3, 2.91, 11.071], [4.354, 2.448, 8.99], [2.32, 7.533, 8.074], [6.473, 6.124, 6.405], [8.878, 5.3, 6.652], [1.109, 0.936, 5.568], [4.175, 8.34, 9.87], [0.96, 6.769, 8.549], [9.624, 3.639, 8.822], [4.681, 8.892, 7.299], [5.628, 5.337, 7.556], [1.808, 1.918, 9.415], [3.78, 10.468, 5.489], [1.022, 0.789, 12.4], [4.528, 4.684, 13.585], [1.244, 9.996, 10.067], [5.694, 5.768, 22.5], [6.949, 2.266, 24.081], [8.277, 4.006, 18.939], [5.792, 2.217, 20.358], [8.417, 5.77, 22.687], [5.695, 2.267, 22.499], [5.657, 0.517, 24.456], [3.315, 7.599, 18.352], [5.655, 7.523, 24.456], [4.645, 7.436, 16.583], [4.961, 9.808, 14.762], [0.095, 9.109, 14.715], [0.402, 4.019, 24.448], [9.533, 7.518, 22.974], [1.544, 3.016, 18.413], [2.051, 6.05, 19.086], [9.564, 2.296, 18.78], [2.059, 2.75, 16.496], [8.347, 0.549, 19.022], [6.951, 9.265, 24.081], [4.737, 9.197, 18.601], [3.169, 2.269, 22.696], [5.697, 9.263, 22.498], [9.532, 4.018, 22.973], [0.403, 0.518, 24.449], [2.171, 8.489, 16.955], [8.419, 9.267, 22.688], [4.498, 4.144, 20.848], [7.332, 9.092, 18.724], [4.281, 7.521, 22.986], [7.207, 7.527, 20.788], [8.098, 7.516, 24.504], [2.844, 4.018, 24.508], [4.597, 7.516, 20.812], [5.656, 4.021, 24.456], [1.767, 3.984, 20.666], [8.096, 4.018, 24.5], [1.694, 9.267, 24.081], [9.705, 4.017, 20.805], [0.402, 7.518, 24.449], [1.603, 0.728, 20.116], [9.689, 0.557, 20.784], [5.837, 5.848, 20.393], [4.28, 2.356, 19.039], [0.5, 2.396, 20.246], [0.445, 5.762, 22.492], [6.956, 4.043, 20.434], [1.695, 5.766, 24.08], [6.95, 5.768, 24.081], [10.05, 7.519, 20.783], [6.996, 0.415, 20.554], [3.555, 4.029, 17.018], [9.532, 0.519, 22.975], [3.167, 9.271, 22.695], [2.843, 0.519, 24.51], [3.168, 5.77, 22.694], [0.442, 2.266, 22.494], [8.098, 0.517, 24.503], [4.283, 0.519, 22.987], [8.448, 0.351, 16.895], [8.513, 7.479, 19.297], [0.596, 9.455, 20.406], [5.867, 9.202, 20.372], [4.283, 4.021, 22.984], [2.261, 8.801, 19.622], [3.212, 4.163, 19.146], [4.53, 0.409, 20.832], [0.444, 9.264, 22.493], [8.415, 2.267, 22.687], [1.696, 2.268, 24.08], [2.841, 7.518, 24.509], [0.541, 5.622, 20.357], [9.373, 6.979, 13.698], [6.384, 8.988, 16.41], [0.622, 2.579, 13.284], [4.794, 0.616, 12.8], [8.686, 4.639, 14.641], [8.427, 9.228, 12.992], [4.558, 5.764, 18.761], [6.567, 2.223, 13.294], [9.628, 5.716, 18.895], [9.89, 9.259, 18.781], [0.275, 2.17, 15.57], [7.066, 2.116, 18.774], [2.497, 0.884, 16.811], [3.328, 0.385, 18.897], [7.558, 4.021, 17.083], [0.303, 10.178, 16.651], [3.039, 8.352, 14.81], [7.55, 6.975, 15.742], [8.355, 2.496, 15.575], [5.644, 5.328, 16.688]]}, "structure_after_r2SCAN": {"cell_angstrom": [10.5, 10.5, 30.0], "elements": "O O Si O O O O O O O Si O O O Si Si O O Si Si O O Si Si O O Si O Si Si O Si Si Si Si Si O Si Si O Si O Si O O O O O Si O O O O O O Si O O O O O O O Si O O Si O O O O O O Hf Hf Hf O O O Hf O O O O O Hf O O O Hf Hf Hf O O O Hf O O O O O Hf O O O O O O O Hf O O O O Hf O Hf O O Hf Hf O O O Hf O O O O O Hf O Hf Hf Hf Hf O Hf O O O Hf O Hf O La Dy La O O O O O O O O O Dy O La La O La La", "tags": "10100010110100101111011010000011100011111111101011110000100000100001011122112221211122111112122221211212212122121111121221112222222111121112222111111111111111111111", "positions_angstrom": [[8.426, 8.89, 10.34], [10.096, 2.97, 6.413], [1.384, 9.823, 11.661], [10.276, 7.886, 8.537], [8.275, 9.634, 7.893], [0.673, 5.413, 7.655], [8.522, 5.425, 10.454], [6.567, 9.819, 5.748], [1.082, 6.292, 10.096], [7.316, 0.66, 11.382], [7.968, 6.648, 6.762], [6.655, 5.911, 13.724], [10.433, 0.871, 7.958], [6.603, 4.826, 8.754], [9.792, 8.47, 13.242], [10.237, 1.318, 6.403], [6.758, 6.296, 18.451], [2.145, 3.563, 14.274], [7.709, 2.034, 12.216], [1.55, 4.993, 10.901], [8.426, 7.992, 5.906], [3.367, 2.146, 11.484], [8.156, 6.239, 14.474], [3.906, 7.888, 8.312], [4.688, 6.855, 12.19], [9.047, 0.356, 5.779], [1.273, 0.52, 8.789], [5.052, 3.951, 6.933], [8.095, 9.594, 6.28], [8.754, 8.41, 8.845], [6.093, 4.745, 11.369], [5.223, 7.822, 10.999], [3.089, 2.654, 10.011], [2.573, 0.771, 6.249], [4.541, 2.48, 7.384], [5.128, 10.182, 6.414], [2.868, 9.514, 12.243], [2.851, 4.924, 13.747], [7.62, 9.588, 11.546], [0.354, 8.576, 12.013], [6.92, 5.498, 10.186], [6.034, 9.089, 11.65], [5.512, 5.488, 12.686], [2.668, 4.241, 10.028], [2.07, 5.316, 12.369], [2.347, 10.496, 7.685], [2.889, 6.178, 14.706], [4.578, 6.407, 8.164], [9.278, 3.997, 10.35], [0.202, 4.023, 11.197], [6.41, 7.016, 10.287], [8.93, 1.935, 13.235], [7.896, 7.128, 8.331], [5.435, 1.147, 7.095], [3.135, 2.264, 6.587], [9.962, 4.317, 7.376], [8.268, 2.935, 10.971], [4.354, 2.448, 8.99], [2.32, 7.533, 8.074], [6.473, 6.124, 6.405], [8.878, 5.3, 6.652], [1.109, 0.936, 5.568], [4.179, 8.328, 9.868], [0.96, 6.769, 8.549], [9.624, 3.639, 8.822], [4.681, 8.892, 7.299], [5.628, 5.337, 7.556], [1.783, 1.944, 9.358], [3.78, 10.468, 5.489], [0.868, 0.673, 12.355], [4.436, 4.56, 13.452], [1.22, 9.974, 10.01], [5.262, 6.063, 22.183], [6.516, 2.561, 23.764], [7.836, 4.331, 18.604], [5.408, 2.484, 20.054], [7.985, 6.065, 22.37], [5.262, 2.561, 22.182], [5.224, 0.812, 24.139], [3.032, 7.864, 18.222], [5.223, 7.818, 24.139], [4.453, 7.742, 16.385], [4.76, 10.008, 14.538], [0.086, 8.991, 14.537], [-0.03, 4.313, 24.131], [9.101, 7.813, 22.657], [1.181, 3.193, 18.14], [1.69, 6.324, 18.858], [9.159, 2.607, 18.384], [1.774, 2.876, 16.282], [7.965, 0.841, 18.718], [6.519, 9.56, 23.764], [4.374, 9.511, 18.367], [2.737, 2.564, 22.378], [5.265, 9.558, 22.181], [9.099, 4.313, 22.656], [-0.03, 0.812, 24.132], [1.894, 8.657, 16.766], [7.986, 9.562, 22.37], [4.075, 4.441, 20.55], [6.98, 9.382, 18.457], [3.849, 7.816, 22.669], [6.797, 7.801, 20.477], [7.666, 7.811, 24.187], [2.411, 4.313, 24.191], [4.161, 7.793, 20.438], [5.223, 4.315, 24.139], [1.331, 4.246, 20.358], [7.664, 4.313, 24.183], [1.261, 9.562, 23.764], [9.272, 4.297, 20.472], [-0.031, 7.813, 24.132], [1.183, 1.006, 19.866], [9.261, 0.856, 20.441], [5.446, 6.117, 20.088], [3.895, 2.619, 18.769], [0.064, 2.677, 19.915], [0.012, 6.057, 22.175], [6.536, 4.31, 20.119], [1.263, 6.061, 23.763], [6.518, 6.063, 23.764], [9.622, 7.8, 20.473], [6.611, 0.709, 20.251], [3.199, 4.224, 16.78], [9.1, 0.814, 22.658], [2.734, 9.566, 22.378], [2.41, 0.814, 24.194], [2.735, 6.065, 22.377], [0.009, 2.561, 22.176], [7.666, 0.812, 24.186], [3.85, 0.814, 22.67], [8.102, 0.544, 16.586], [8.13, 7.738, 18.986], [0.194, 9.737, 20.111], [5.503, 9.495, 20.085], [3.851, 4.315, 22.667], [1.869, 9.084, 19.387], [2.813, 4.427, 18.883], [4.146, 0.701, 20.554], [0.011, 9.558, 22.176], [7.982, 2.562, 22.37], [1.263, 2.562, 23.763], [2.409, 7.813, 24.192], [0.133, 5.9, 20.052], [9.158, 6.995, 13.402], [6.254, 9.224, 16.135], [0.477, 2.515, 13.153], [4.712, 0.68, 12.62], [8.852, 4.823, 14.724], [8.436, 9.382, 12.912], [4.172, 6.006, 18.462], [6.428, 2.347, 13.121], [9.261, 5.992, 18.564], [9.543, 9.515, 18.458], [0.059, 2.197, 15.352], [6.681, 2.385, 18.456], [2.235, 1.02, 16.555], [2.935, 0.645, 18.678], [7.068, 4.285, 16.749], [0.047, 10.276, 16.386], [2.852, 8.483, 14.686], [7.627, 7.284, 15.615], [8.143, 2.716, 15.454], [5.136, 5.538, 16.317]]}, "notes_on_the_results": {"known_limit": "Where our DFT code holds a lanthanide's 4f shell in the core, it uses pslibrary's PAW files with an added f projector. That projector was set by agreement with VASP, so a repeat in VASP isn't wholly independent. "}, "run_times": ["melt and quench of 2 cells with the learned potential PET-MAD, 64 runs (164 atoms): 2,838 to 6,521 s each on 4 vCPUs (AMD EPYC, Intel Xeon).", "r²SCAN relaxation in our DFT code, 127 runs (164 atoms): 148 to 838 s each on 16 vCPUs (AMD EPYC, Intel Xeon).", "HSE06 single point in our DFT code, 4 runs (164 atoms): 502 to 893 s each on 16 vCPUs (AMD EPYC, Intel Xeon)."]}